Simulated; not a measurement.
{"formula": "Hf3NiRh2Ga3", "space_group": "P-62m", "property": "Bader charges", "method": {"name": "r²SCAN, with Bader's analysis of the density", "program": "our DFT code", "known_error": "In our tests on over 100 crystals, our DFT code's and VASP's mean charges of an element differed by 0.01 e in the median, and by about 0.3 e at most, in perchlorates, where our DFT code's match a calculation with all the electrons."}, "notes": ["A Bader charge is not an oxidation state: in a salt it's usually smaller, and in an alloy it also counts how the atoms share the space.", "Our own script averages the atoms' charges, and gives any maximum of the density on a bond between two like atoms of a non-metal or metalloid to those atoms.", "Electrons between the atoms, as in an electride, count as an atom's unless the density has a maximum there.", "The values leave out spin–orbit coupling."], "structure": {"cell": {"a": 7.198, "c": 3.226}, "sites": [["Hf", "3f", 0.3904, 0, 0], ["Ni", "1a", 0, 0, 0], ["Rh", "2d", "1/3", "2/3", 0.5], ["Ga", "3g", 0.7381, 0, 0.5]], "relaxed_in": "r²SCAN", "starting_structure": "a calculated one from the Open Quantum Materials Database"}, "values": {"mean_charges_e": {"Hf": 1.65, "Ni": -0.9, "Rh": -1.67, "Ga": -0.24}, "mean_basin_volumes_Å3": {"Hf": 13.4, "Ni": 14.9, "Rh": 21.0, "Ga": 15.9}}, "ground_state": {"method": "r²SCAN", "program": "our DFT code", "energy_above_hull_meV_per_atom": 0, "magnetic_order": "none"}, "run_times": {"this_property": ["Our DFT code, r²SCAN single point with Bader charges (9 atoms, 735 k-points): 49 s on 4 vCPUs (AMD EPYC)."]}}